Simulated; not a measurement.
{"formula": "HfZr2NbN", "space_group": "P4/mmm", "property": "electric field gradients and quadrupole couplings", "method": {"name": "r²SCAN", "program": "dft", "known_error": "In our tests on 74 crystals, 83 quadrupole couplings of various elements lay typically 10% from the measured ones, and within 25% four times in five, though small ones can be far off."}, "notes": ["The gradients are for atoms at rest. Vzz is the tensor's principal value of largest size. A coupling is the size of eQVzz/h, for the isotope's tabulated quadrupole moment Q (Stone, IAEA, INDC(NDS)-0833, 2021).", "Spin–orbit coupling is left out, which can move the gradients at and beside Hf. In our tests it moved some heavy elements' by next to nothing, and Bi's in Bi₂Se₃ by over half."], "caution": "Some of these results are doubtful; see the notes after them.", "values": {"sites": {"Hf": {"Vzz_1e21_V_per_m2": -32.2, "asymmetry": 0.0, "isotope": "177Hf", "quadrupole_coupling_size_MHz": 2621, "highest_NQR_line_MHz": 562}, "Zr": {"Vzz_1e21_V_per_m2": -11.2, "asymmetry": 0.0, "isotope": "91Zr", "quadrupole_coupling_size_MHz": 47.5, "highest_NQR_line_MHz": 14.3}, "Nb": {"Vzz_1e21_V_per_m2": 1.98, "asymmetry": 0.0, "Vzz_axis": "along c", "isotope": "93Nb", "quadrupole_coupling_size_MHz": 15.4, "highest_NQR_line_MHz": 2.56}, "N": {"Vzz_1e21_V_per_m2": -0.63, "asymmetry": 0.0, "isotope": "14N", "quadrupole_coupling_size_MHz": 0.313, "highest_NQR_line_MHz": 0.234}}}, "structure": {"cell": {"a": 4.525, "c": 4.395}, "sites": [["Hf", "1a", 0, 0, 0], ["Zr", "2e", 0, 0.5, 0.5], ["Nb", "1c", 0.5, 0.5, 0], ["N", "1b", 0, 0, 0.5]], "relaxed_in": "r²SCAN", "starting_structure": "a calculated one from the Alexandria database"}, "ground_state": {"method": "r²SCAN", "program": "dft", "energy_above_hull_meV_per_atom": 76, "magnetic_order": "none"}, "notes_on_the_results": {"notes": ["By Löwdin's projections, Nb's d orbitals hold 4.34 electrons, and dxy + dx²−y² − (dxz + dyz)/2 − dz² is +0.01, with z along the axis of Vzz. These counts move charge from anions to cations, so they compare only between sites with like neighbours, and to about 0.03 electron. A positive imbalance makes Vzz more positive, but uneven p orbitals, which aren't counted, often outweigh it.", "At Hf, Zr and N, a coarser mesh of k-points may change the gradient by up to a quarter, or by 0.04 × 10²¹ V/m² where it is small."]}, "run_times": {"this_property": ["r²SCAN single point with electric field gradients, 2 runs (5 atoms): 20 s (1,960 k-points) and 35 s (4,212 k-points) on 4 vCPUs (Intel Xeon).", "r²SCAN single point (5 atoms, 972 k-points): 22 s on 4 vCPUs (Intel Xeon).", "Together these used 5.1 vCPU-minutes."]}}